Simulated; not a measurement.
{"formula": "PbYPuO6", "space_group": "P-31c", "property": "relaxed structure and formation energy", "method": {"name": "r²SCAN+U (U = 1 eV on Pu)", "program": "dft", "known_error": "On 18 oxides and halides of Np and Pu in our tests, each left out of the fit of its elements' energies, it missed measured formation enthalpies by 0.04 eV per atom on average, but, partly against estimated enthalpies, it put some halides 0.05 to 0.27 too low."}, "notes": ["A learned potential took the relaxation's first steps, and DFT finished it. No distortion of lower symmetry was looked for, except any that an order of spins or orbitals brings, so the crystal may be unstable against one.", "The values with spin–orbit coupling rest on a further run, with no atom moved and the spins started along c. All the others leave it out. Without spin–orbit coupling, the formation energy of a compound of Pb or Bi is probably too low.", "The hull is built from a list of measured and predicted phases of these elements, in the same method. Most of those were relaxed by a learned potential and then loosely by DFT, which in a few left the potential's cell as it was.", "The energies of the metals with a U, and of O₂, F₂ and Cl₂, each have a shift that is fitted to measured formation enthalpies.", "The density takes Pu's mass number as 244.", "The formation energy is relative to fcc Pb, hcp Y (ferromagnetic in r²SCAN, unlike the real metal; the moments lower that metal by about 40 meV per Y atom), Pu's fitted energy and O₂'s fitted energy.", "Our list of phases has no other structure of this formula, so none was compared.", "The moments on plutonium are the spins alone, without the orbital moment, which opposes the spin and is usually as large or larger. The real moments on plutonium, and their order, may be quite different, or they may vanish.", "Plutonium has no stable isotope, so this crystal is radioactive.", "Its gap is called direct or indirect in the zone of the magnetic cell, which is twice as large as the crystal's primitive cell and folds its bands.", "The formation energy isn't corrected for spin–orbit coupling.", "In our tests on NpO₂ and PuO₂, the gap in r²SCAN+U was 0.9 to 1.4 eV too narrow (against the measured gaps in McCleskey et al., J. Appl. Phys. 113, 013515, 2013).", "With spin–orbit coupling a gap in r²SCAN+U is usually too narrow, so it needn't be nearer the real one than the gap without.", "r²SCAN+U can choose the wrong magnetic order, or give one to a crystal that really has none."], "caution": "Some of these results are doubtful; see the notes after them.", "values": {"formation_energy_eV_per_atom": -2.51, "energy_above_hull_meV_per_atom": 199, "band_gap_eV": 1.59, "gap_is_direct": false, "least_direct_gap_eV": 1.62, "density_g_per_cm3": 7.31, "volume_Å3_per_atom": 16.06, "magnetic_order": "antiferromagnetic", "kind_of_order_is_decided_in_this_method": true, "net_moment_μB_per_formula_unit": 0.0, "band_gap_with_spin_orbit_eV": 1.35, "dimensions_of_bonding": 3, "is_polar": false, "nearest_neighbours_Å": {"Pu–O": 2.01, "Y–O": 2.27, "Pb–O": 2.55}, "neighbours": {"Pb": "6 O at 2.55 Å [PbO₆ octahedron]", "Y": "6 O at 2.27 Å [YO₆ octahedron, angles 72 to 99°]", "Pu": "6 O at 2.01 Å [PuO₆ octahedron, angles 83 to 94°]", "O": "1 Pu at 2.01 Å, 1 Y at 2.27 Å and 1 Pb at 2.55 Å"}, "shortest_distances_of_other_pairs_Å": {"Y–Pu": 3.34}, "lowest_mixture_of_other_formulas": [{"formula": "YPuO4", "space_group": "R-3m", "share_of_atoms": 0.667, "formation_energy_eV_per_atom": -3.532, "structure_is_from": "OQMD"}, {"formula": "PbO2", "space_group": "P4_2/mnm", "share_of_atoms": 0.333, "formation_energy_eV_per_atom": -1.063, "structure_is_from": "the Materials Project"}], "energy_above_that_mixture_meV_per_atom": 199}, "structure": {"cell": {"a": 5.793, "c": 9.945}, "sites": [["Pb", "2b", 0, 0, 0], ["Y", "2c", "1/3", "2/3", 0.25], ["Pu", "2d", "2/3", "1/3", 0.25], ["O", "12i", 0.0335, 0.3836, 0.6416]], "relaxed_in": "r²SCAN+U (U = 1 eV on Pu)", "before_relaxation": {"source": "a calculated one from the Alexandria database", "space_group": "P-31c", "cell": {"a": 5.828, "c": 10.171}, "sites": [["Pb", "2b", 0, 0, 0], ["Y", "2c", "1/3", "2/3", 0.25], ["Pu", "2d", "2/3", "1/3", 0.25], ["O", "12i", 0.0334, 0.3832, 0.6427]]}}, "notes_on_the_results": {"notes": ["Through its 6 O, Pb shares corners with 6 Y and 6 Pu. Through its 6 O, Y shares edges with 3 Pu, and corners with 6 Pb. Through its 6 O, Pu shares edges with 3 Y, and corners with 6 Pb.", "Occupations of the f shells' natural orbitals, out of 1 for each spin, with U = 1 eV on Pu: Pu, majority 0.99, 0.52, 0.51 × 2, 0.23, 0.22 × 2 and minority 0.37, 0.34 × 2, 0.20, 0.19 × 2, 0.01. These 5f orbitals are found without spin–orbit coupling, which would mix them, so the real states are combinations of them.", "The electrons with a U may settle in several states, and this is the lowest that a search found in this cell.", "Its band edges weren't searched for again with spin–orbit coupling, so its gap with that may be too wide."]}, "run_times": {"relaxation_and_ground_state": ["The learned potential PET-OMat, first guess at the structure, which DFT may not use (18 atoms): 9 s on 4 vCPUs (Intel Xeon).", "r²SCAN+U single point, 7 runs: from 16 s (18 atoms, 32 k-points, light settings) to 3.2 min (36 atoms, 8 k-points, spin-polarised, light settings) on 4 vCPUs (Intel Xeon), summing to 8.2 min.", "r²SCAN+U single point, 8 runs (spin-polarised): from 21 s (36 atoms, 16 k-points, light settings) to 6.1 min (36 atoms, 96 k-points) on 16 vCPUs (Intel Xeon), summing to 11 min.", "r²SCAN+U search for the lowest filling of the orbitals, 2 runs (spin-polarised, light settings): 60 s (36 atoms, 4 k-points) and 3.5 min (18 atoms, 12 k-points) on 4 vCPUs (Intel Xeon).", "r²SCAN+U relaxation (18 atoms, 48 k-points, spin-polarised, 5 steps): 60 s on 16 vCPUs (Intel Xeon).", "r²SCAN+U single point with band energies, 4 runs (36 atoms, spin-polarised): from 77 s (12 k-points, bands at 13 k-points) to 5.2 min (96 k-points, bands at 69 k-points) on 16 vCPUs (Intel Xeon), summing to 16 min.", "r²SCAN+U+SOC single point with band energies (36 atoms, 12 k-points, bands at 13 k-points): 11 min on 16 vCPUs (Intel Xeon).", "Together these used 11 vCPU-hours."]}}